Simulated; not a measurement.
{"formula": "BaAgW2O8", "space_group": "P-1", "property": "magnetic ground state among collinear orders", "method": {"name": "r²SCAN", "program": "dft", "known_error": "On insulators without a U in our tests, it told rightly whether a magnet has a net moment or is an antiferromagnet in 124 of 135, missed measured ordered moments by 0.4 μB on average, and gave an order to 9 of 22 that really have none. Its competing phases and elements may have used one too. Put on one zero, their energies agreed within 0.13 meV per atom in nine of ten, but about one magnetic run in fifty ended in another state."}, "notes": ["The moments are spins alone, and a site's is that within a sphere whose radius is about 0.4 of its atom's shortest bond.", "A label such as O2 counts that element's sites, in the structure's order.", "The values with spin–orbit coupling rest on a further run, with no atom moved and the spins started along c. All the others leave it out."], "caution": "Some of these results are doubtful; see the notes after them.", "structure": {"cell": {"a": 4.965, "b": 6.244, "c": 6.738, "alpha": 108.26, "beta": 91.32, "gamma": 110.83}, "sites": [["Ag", "1a", 0, 0, 0], ["Ba", "1f", 0.5, 0, 0.5], ["W", "2i", 0.2476, 0.5222, 0.8453], ["O", "2i", 0.1355, 0.676, 0.1601], ["O", "2i", 0.2258, 0.7853, 0.797], ["O", "2i", 0.285, 0.3461, 0.5961], ["O", "2i", 0.3519, 0.3113, 0.0043]], "relaxed_in": "r²SCAN", "starting_structure": "a calculated one from the Alexandria database"}, "values": {"magnetic_order": "antiferromagnetic", "kind_of_order_is_decided_in_this_method": true, "net_moment_μB_per_formula_unit": 0.0, "site_moments_μB": {"Ag": [0.38, -0.38], "O2": [0.07, -0.07], "O4": [0.08, -0.08]}, "with_spin_orbit": {"sizes_of_spin_moments_μB": {"Ag": 0.38}}, "without_it_on_the_same_k_points": {"sizes_of_spin_moments_μB": {"Ag": 0.38}}, "list_of_orders": [{"order": "the ground state's order (spins opposed in all of the Ag–Ag pairs at 4.97 Å, none at 6.24 Å and none at 6.74 Å)", "energy_meV_per_magnetic_atom": -49}, {"order": "spins opposed in none of the Ag–Ag pairs at 4.97 Å, all at 6.24 Å and all at 6.74 Å", "energy_meV_per_magnetic_atom": -42}, {"order": "spins opposed in all of the Ag–Ag pairs at 4.97 Å, all at 6.24 Å and none at 6.74 Å", "energy_meV_per_magnetic_atom": -1.9}, {"order": "spins opposed in all of the Ag–Ag pairs at 4.97 Å, all at 6.24 Å and all at 6.74 Å", "energy_meV_per_magnetic_atom": -1.9}, {"order": "parallel spins", "energy_meV_per_magnetic_atom": 0}]}, "ground_state": {"method": "r²SCAN", "program": "dft", "energy_above_hull_meV_per_atom": 40}, "notes_on_the_results": {"notes": ["By their coarse meshes of k-points, the list's energies can be several meV off.", "Spins are opposed in all of the Ag–Ag pairs at 4.97 Å and in none at 6.24 Å. The spins form alternating (100) layers, 4.6 Å apart.", "This is the lowest state found from nine collinear starts. The list's distances and energies, per Ag, are from rougher runs with fewer k-points, on the structure relaxed from parallel spins. With the full k-points, and relaxed only where that promised a gain, this state lies 52 meV per Ag below parallel spins. Relaxing this order promised next to no gain, so its structure is the one to which the parallel start relaxed. The list leaves out further states, from −0.1 up. In the list, the state at 0 is a metal.", "Without a U, the gap in r²SCAN of a compound with moments on an open d shell can be several times too narrow."]}}